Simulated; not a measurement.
{"formula": "LaNiIn5", "space_group": "P4/mmm", "property": "orbital make-up of the electronic states", "method": {"name": "r²SCAN, with Löwdin's projections of the states", "program": "our DFT code", "known_error": "In our tests on 61 crystals, our DFT code and VASP agreed within 0.05 eV on a centre and 1 point on a share nine times in ten, but another choice of orbitals often changes a share by 10 to 60% of itself, and typically moves a centre by 0.1 eV, or by 0.3 for an early metal's d and 0.7 for a metal's p."}, "notes": ["Our DFT code projects the states on free atoms' orbitals, made orthogonal by Löwdin's method, and our own script averages over energy, so counts and shares are approximate.", "A shell's centre is the mean energy of the middle 80% of its filled states, over all its element's atoms, and its marks are the means around their 10% and 90% points. Its count includes its share of the bonds, so a formally empty shell has one too.", "Energies are from the Fermi level, and states are counted down to −12 eV, or −17 for La 5d, In 5s and In 5p. A shell may have gaps between its marks, so its centre is a mean and needn't be a level. Weight in a distant band can pull a mark far out, and the centre too.", "Densities of states are of both spins, and are converged to about 5%, except beside narrow peaks and in dips. Those at the Fermi level are averaged over about 0.1 eV, so beside a steep edge they take in its tail.", "The rest of the states lies in shells that aren't named, such as most elements' outer s, or in no orbital, as between the atoms. Most metals' empty p shells aren't projected on, so their neighbours' counts and shares take in part of that weight.", "The d shell of La is wide enough to take in part of the neighbours' states, so its weight in the filled states and at the Fermi level can be too high.", "The f shell of La is empty in the free atom, so its count is mixed in from other states, and its weight in the filled states and at the Fermi level depends much on the projection.", "These states are calculated without spin–orbit coupling, which would split In 5p."], "structure": {"cell": {"a": 4.659, "c": 7.648}, "sites": [["La", "1a", 0, 0, 0], ["Ni", "1b", 0, 0, 0.5], ["In", "1c", 0.5, 0.5, 0], ["In", "4i", 0, 0.5, 0.3115]], "relaxed_in": "r²SCAN", "starting_structure": "a calculated one from the Alexandria database"}, "values": {"filled_shells": {"La 5d": {"electrons_per_atom": 2.5, "centre_eV": -2.44, "lower_mark_eV": -6.0, "upper_mark_eV": -0.6}, "La 4f": {"electrons_per_atom": 0.2, "centre_eV": -1.18, "lower_mark_eV": -3.8, "upper_mark_eV": -0.1}, "Ni 3d": {"electrons_per_atom": 8.9, "centre_eV": -1.92, "lower_mark_eV": -2.8, "upper_mark_eV": -1.2}, "In 5s": {"electrons_per_atom": 1.1, "centre_eV": -5.55, "lower_mark_eV": -8.3, "upper_mark_eV": -2.3}, "In 5p": {"electrons_per_atom": 1.9, "centre_eV": -3.07, "lower_mark_eV": -7.1, "upper_mark_eV": -0.8}}, "states_at_the_fermi_level_per_eV_per_atom": 0.48, "mean_states_per_eV_per_atom_in_ranges_from_the_fermi_level": {"−1.5 to 0 eV": 0.54, "−0.3 to 0 eV": 0.4, "0 to 0.3 eV": 0.45, "0 to 1.5 eV": 0.46}, "shares_at_the_fermi_level_percent": {"In 5p": 47, "La 5d": 16, "Ni 3d": 15, "In 5s": 12, "La 4f": 5, "the rest": 4}, "states_at_the_fermi_level_per_eV_per_atom_of_its_element": {"La 5d": 0.54, "La 4f": 0.18, "Ni 3d": 0.51, "In 5s": 0.083, "In 5p": 0.32}}, "ground_state": {"method": "r²SCAN", "program": "our DFT code", "energy_above_hull_meV_per_atom": 4, "magnetic_order": "none"}, "notes_on_the_results": {"notes": ["Within 1.5 eV of the Fermi level the density of states, per eV and atom and averaged over about 0.1 eV, is highest (1.41) at the lower end of that range. Within 1.5 eV of the Fermi level it is lowest (0.33) at −0.60 eV."]}, "run_times": {"this_property": ["Our DFT code, r²SCAN single point with density of states (7 atoms, 320 k-points, 1,764-point k-mesh for the density of states): 38 s on 4 vCPUs (AMD EPYC)."]}}